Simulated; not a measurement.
{"formula": "Y5Mo2O12", "space_group": "C2", "property": "vacancy", "of": {"defect": "O vacancy", "site": ["O", "4c", 0.1562, 0.2539, 0.0774], "charge": 0}, "method": {"name": "r²SCAN+U (U = 2.7 eV on Mo) supercell, relaxed in a fixed cell", "program": "dft"}, "notes": ["It is in a ferromagnetic supercell of 114 atoms that repeats every 11.8 Å.", "With a U, the energy of elemental O has a shift that is fitted to measured formation enthalpies.", "In the compound the chemical potential of O is at most its element's, and wherever it is lower, the vacancy costs less by as much.", "Only the neutral defect was calculated, though in a crystal with a gap a charged one may cost less.", "An element's sites are numbered in the order in which the structure lists them.", "The remaining notes are on the crystal's structure and ground state.", "The gap in r²SCAN+U may be too narrow, but a U on Mo or W can also open a gap in a crystal that is really a metal.", "r²SCAN+U can choose the wrong magnetic order, or give one to a crystal that really has none.", "With a U, an order of the d orbitals can distort a crystal far more than it really does."], "values": {"formation_energy_with_its_atom_put_in_its_element_eV": 4.58, "element_as": "O₂'s fitted energy", "change_of_net_moment_muB": -2.0}, "structure": {"cell": {"a": 12.268, "b": 5.753, "c": 7.484, "beta": 107.96}, "sites": [["Y", "2a", 0, 0, 0], ["Y", "4c", 0.1864, 0.5042, 0.3231], ["Y", "4c", 0.1949, 0.4998, 0.861], ["Mo", "2b", 0, 0.2381, 0.5], ["Mo", "2b", 0, 0.7938, 0.5], ["O", "4c", 0.0003, 0.0137, 0.2972], ["O", "4c", 0.0004, 0.5124, 0.6831], ["O", "4c", 0.1535, 0.7502, 0.0728], ["O", "4c", 0.1562, 0.2539, 0.0774], ["O", "4c", 0.1589, 0.7503, 0.5816], ["O", "4c", 0.1684, 0.2654, 0.5835]], "relaxed_in": "r²SCAN+U (U = 2.7 eV on Mo)", "starting_structure": "a measured one from the Crystallography Open Database"}, "ground_state": {"method": "r²SCAN+U", "program": "dft", "energy_above_hull_meV_per_atom": 0, "magnetic_order": "ferromagnetic"}, "notes_on_the_results": {"notes": ["Of the sites that DFT relaxed, the cheapest is O4.", "Relaxing moves the nearest atoms: 4 Y by 0.27 Å outwards on average.", "The crystal's gap in r²SCAN+U is 1.25 eV, and the vacancy leaves no level deep in it, and no free electrons or holes. Its filled levels lie in the valence band or near it, so any electrons that it frees lie that low, which doesn't rule out a deep donor.", "Taken as a simple anion's, the vacancy frees two electrons. A U can hold them on single atoms, so relaxations were started with them on chosen atoms, and with none chosen. In the lowest, they go mainly to 1 Mo at 4.4 Å and 2 Mo at 5.2 Å from the empty site. The moment within those atoms' spheres is 0.8 to 0.9 μB, against 0.2 to 0.7 in the crystal. Of the two starts, one ended in that state. The start on 2 Mo at 4.2 Å ended with them on 2 Mo at 4.2 Å, 0.50 eV higher. Other placements may be lower.", "The vacancy is set against the supercell relaxed without it, which lies 0.04 eV under the undistorted crystal. A learned potential (PET-OMat) gave DFT its first guesses, and found no other low minimum by pushing the atoms around this vacancy. Also relaxed: O3, 0.06 eV higher (its largest move is Y's 0.32 Å); O5, 0.08 eV higher (its largest move is O's 0.34 Å); O6, 0.08 eV higher (its largest move is O's 0.34 Å); O1, 0.49 eV higher; O2, 0.90 eV higher.", "The remaining notes are on the crystal's structure and ground state.", "The crystal's relaxation began in space group C2/m with 19 atoms in the primitive cell, and didn't keep that symmetry."]}, "run_times": {"this_property": ["The learned potential PET-OMat, relaxations of a supercell with a vacancy (113 atoms, 6 defect positions): 2.9 min on 16 vCPUs (AMD EPYC).", "r²SCAN+U relaxation in a fixed cell, 17 runs (9 k-points, spin-polarised): from 7.8 min (113 atoms, 10 steps) to 22 min (113 atoms, 18 steps) on 16 vCPUs, summing to 3.8 h.", "r²SCAN+U single point, 8 runs (spin-polarised): from 16 s (19 atoms, 54 k-points) to 3.3 min (114 atoms, 12 k-points) on 16 vCPUs (AMD EPYC), summing to 17 min.", "Together these used 66 vCPU-hours.", "Its runs, timed or not, include those on the perfect crystal, but not any shared ones behind its element's energy."]}}